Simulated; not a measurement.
{"formula": "YNi3Ga2", "space_group": "P6/mmm", "property": "electric field gradients and quadrupole couplings", "method": {"name": "r²SCAN", "program": "our DFT code", "known_error": "In our tests on 74 crystals, 83 quadrupole couplings of various elements lay typically 10% from the measured ones, and within 25% four times in five, though small ones can be far off."}, "notes": ["The gradients are for atoms at rest. Vzz is the tensor's principal value of largest size. A coupling is the size of eQVzz/h, for the isotope's tabulated quadrupole moment Q (Stone, IAEA, INDC(NDS)-0833, 2021). A site's number counts its element's sites in the structure's order.", "The remaining notes are on the crystal's structure and ground state.", "A real form can lie above another if it is made at high pressure or temperature. DFT can also misrank two forms, as r²SCAN puts rutile above anatase, and hcp Co above bcc."], "caution": "Some of these results are doubtful; see the notes after them.", "structure": {"cell": {"a": 8.864, "c": 3.88}, "sites": [["Y", "1a", 0, 0, 0], ["Y", "2d", "1/3", "2/3", 0.5], ["Ni", "3f", 0.5, 0, 0], ["Ni", "6l", 0.1796, 0.3592, 0], ["Ga", "6k", 0.3159, 0, 0.5]], "relaxed_in": "r²SCAN", "starting_structure": "a measured one from the Crystallography Open Database"}, "values": {"sites": {"Y1": {"Vzz_1e21_V_per_m2": 11.8, "asymmetry": 0.0}, "Y2": {"Vzz_1e21_V_per_m2": -2.37, "asymmetry": 0.0}, "Ni1": {"Vzz_1e21_V_per_m2": 1.02, "asymmetry": 0.59, "isotope": "61Ni", "quadrupole_coupling_size_MHz": 4.0, "highest_NQR_line_MHz": 2.11}, "Ni2": {"Vzz_1e21_V_per_m2": 2.37, "asymmetry": 0.34, "isotope": "61Ni", "quadrupole_coupling_size_MHz": 9.28, "highest_NQR_line_MHz": 4.73}, "Ga": {"Vzz_1e21_V_per_m2": -8.66, "asymmetry": 0.56, "Vzz_axis": "along c", "isotope": "69Ga", "quadrupole_coupling_size_MHz": 35.8, "highest_NQR_line_MHz": 18.8}}}, "ground_state": {"method": "r²SCAN", "program": "our DFT code", "energy_above_hull_meV_per_atom": 14, "magnetic_order": "none"}, "notes_on_the_results": {"notes": ["By Löwdin's projections, Ga's p orbital along the axis of Vzz holds 0.98 electrons, and the two across it 0.81 each on average. These counts move charge from anions to cations, so they compare only between sites with like neighbours, and to about 0.03 electron. In our tests an imbalance of under 0.2 electron followed the gradient poorly.", "The gradient at Ni1 and Ni2 is less sure than the known error says. In our repeats of gradients over 0.3 × 10²¹ V/m² that passed our other checks, our DFT code's and VASP's sizes differed by over a quarter at 17 of 48 sites of Ni and 12 of 44 of Ir, against 4% of all others.", "At Y1, Y2, Ni1 and Ni2, a coarser mesh of k-points may change the gradient by up to a quarter, or by 0.04 × 10²¹ V/m² where it is small.", "The remaining notes are on the crystal's structure and ground state.", "The crystal lies 14 meV per atom above another structure of this formula, one built by analogy with a form of TbNi₃Ga₂, in space group P-62m."]}, "run_times": {"this_property": ["Our DFT code, r²SCAN single point with electric field gradients, 2 runs (18 atoms): 21 s (784 k-points) and 24 s (468 k-points) on 16 vCPUs (Intel Xeon).", "Our DFT code, r²SCAN single point (18 atoms, 468 k-points): 23 s on 16 vCPUs (AMD EPYC).", "Together these used 18 vCPU-minutes."]}}